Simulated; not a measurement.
{"formula": "YFe4Al", "space_group": "F-43m", "property": "relaxed structure and formation energy", "method": {"name": "r²SCAN", "program": "dft", "known_error": "On magnetic metals in our tests, it missed measured formation enthalpies by 0.08 eV per atom and volumes by 2% on average. Its competing phases and elements may have used any of our builds. Put on one zero, their energies agreed within 0.13 meV per atom in nine of ten, but about one magnetic run in fifty ended in another state."}, "notes": ["A learned potential took the relaxation's first steps, and DFT finished it. No distortion of lower symmetry was looked for, except any that an order of spins or orbitals brings, so the crystal may be unstable against one.", "The hull is built from a list of measured and predicted phases of these elements, in the same method. Most of those were relaxed by a learned potential and then loosely by DFT, which in a few left the potential's cell as it was.", "In our tests the cohesive energies of 22 transition metals missed by 0.4 eV per atom on average, and a compound carries its elements' errors in proportion.", "The states at the Fermi level are averaged over about 0.1 eV.", "The formation energy is relative to hcp Y (ferromagnetic in r²SCAN, unlike the real metal; the moments lower that metal by about 40 meV per Y atom), ferromagnetic bcc Fe and fcc Al.", "Our list of phases has no other structure of this formula, so none was compared.", "r²SCAN puts the magnetic metals Cr, Fe and Co too low in energy beside many of their compounds, so one that has been made can seem unstable, most of all where that element is among its competing phases. In our tests, the formation energies of CoSb, Co₂P, Zr₂Co, HfCo₂, FeGe, FeSi and Cr₃Si lay about 0.1 to 0.2 eV per atom above measured ones, but those of Pt's alloys with Cr or Fe (CrPt₃, FePt, FePt₃ and Fe₃Pt) lay about as far below.", "r²SCAN can give a metal moments that are too large, or that the real one lacks, and can choose the wrong order."], "values": {"formation_energy_eV_per_atom": -0.023, "energy_above_hull_meV_per_atom": 137, "cohesive_energy_eV_per_atom": 4.42, "band_gap_eV": 0.0, "states_at_fermi_level_per_eV_per_atom": 1.06, "unenhanced_sommerfeld_coefficient_mJ_per_K2_per_mol_of_atoms": 2.49, "density_g_per_cm3": 6.26, "volume_Å3_per_atom": 15.0, "magnetic_order": "ferromagnetic", "kind_of_order_is_decided_in_this_method": true, "net_moment_μB_per_formula_unit": 9.35, "dimensions_of_bonding": 3, "is_polar": false, "nearest_neighbours_Å": {"Fe–Fe": 2.51, "Fe–Al": 2.95, "Y–Fe": 2.95}, "neighbours": {"Y": "12 Fe at 2.95 Å and 4 Al at 3.08 Å", "Fe": "6 Fe (3 at 2.51 and 3 at 2.52 Å), 3 Al at 2.95 Å and 3 Y at 2.95 Å [icosahedron]", "Al": "12 Fe at 2.95 Å and 4 Y at 3.08 Å"}, "lowest_mixture_of_other_formulas": [{"formula": "Fe", "share_of_atoms": 0.667}, {"formula": "YAl", "space_group": "Pbcm", "share_of_atoms": 0.333, "formation_energy_eV_per_atom": -0.479, "structure_is_by_analogy": true}], "energy_above_that_mixture_meV_per_atom": 137}, "structure": {"cell": {"a": 7.114}, "sites": [["Y", "4a", 0, 0, 0], ["Fe", "16e", 0.6248, 0.6248, 0.6248], ["Al", "4c", 0.25, 0.25, 0.25]], "relaxed_in": "r²SCAN", "before_relaxation": {"source": "a calculated one from the Alexandria database", "space_group": "F-43m", "cell": {"a": 7.012}, "sites": [["Y", "4a", 0, 0, 0], ["Fe", "16e", 0.6237, 0.6237, 0.6237], ["Al", "4c", 0.25, 0.25, 0.25]]}}, "run_times": {"relaxation_and_ground_state": ["The learned potential PET-OMat, first guess at the structure, which DFT may not use (6 atoms): 11 s on 4 vCPUs (AMD EPYC).", "r²SCAN single point, 2 runs (6 atoms, spin-polarised): 6 s (7×7×7 k-mesh, light settings) and 11 s (5×5×5 k-mesh) on 4 vCPUs (AMD EPYC).", "r²SCAN relaxation (6 atoms, 432 k-points, spin-polarised, 6 steps): 13 s on 4 vCPUs (AMD EPYC).", "r²SCAN relaxation, 4 runs (spin-polarised): from 15 s (6 atoms, 432 k-points, 7 steps) to 19 s (12 atoms, 216 k-points, 6 steps) on 16 vCPUs (AMD EPYC), summing to 71 s.", "r²SCAN single point, 11 runs: from 4 s (6 atoms, 7×7×7 k-mesh, light settings) to 22 s (12 atoms, 216 k-points, spin-polarised, light settings) on 4 vCPUs (AMD EPYC), summing to 1.9 min.", "r²SCAN single point (12 atoms, 512 k-points, spin-polarised): 13 s on 16 vCPUs (AMD EPYC).", "r²SCAN single point with band energies (6 atoms, 1,024 k-points, bands at 96 k-points, spin-polarised): 29 s on 4 vCPUs (AMD EPYC).", "Together these used 35 vCPU-minutes."]}}